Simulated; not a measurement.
{"formula": "Nb2NiRuSn2", "space_group": "I-42d", "property": "point defect", "of": {"defect": "Ru vacancy"}, "method": {"name": "HSE06 supercell at one k-point, with the atoms held where r²SCAN left them after a search in PBEsol, and corrected for its size", "program": "VASP 6.6.1, with our DFT code for the band gap and the permittivities, and pydefect 0.10.1 for the correction"}, "notes": ["Charges from +2 to −2 were calculated, in a supercell of 60 atoms whose images lie 11.4 Å apart. There, at one mean-value k-point, away from Γ, VASP relaxed eight defect structures with PBEsol, and then, with r²SCAN, the best at each charge that the defect held. A relaxation stops, often at its first step in the second functional, once it is predicted to gain under 4 meV more in the first or 8 meV in the second, and that gain is counted. One that runs out of steps may have up to 50 meV left. The size correction (after Kumagai and Oba) uses a static permittivity of 35 to 36 by axis.", "This method can miss carriers that trap themselves on low-spin Co in its oxides, so it may miss one on Ni and Ru here, and a shallow level may in truth be deep.", "A shallow level's depth isn't the hybrid's own, since the model takes its mass and permittivity from the study in r²SCAN.", "The remaining notes are on the crystal's structure and ground state.", "In an intermetallic compound, boride, carbide or silicide of a transition metal, the gap in r²SCAN can be too wide as well as too narrow."], "caution": "Some of these results are doubtful; see the notes after them.", "values": {"host_band_gap_eV": 0.57, "stable_charges": [2, 1, 0], "transition_levels": [{"charges": "+2/+1", "above_valence_band_eV": 0.54, "below_conduction_band_eV": 0.03, "kind": "shallow donor"}, {"charges": "+1/0", "above_valence_band_eV": 0.57, "below_conduction_band_eV": 0.0, "kind": "shallow donor"}]}, "structure": {"cell": {"a": 6.085, "c": 12.134}, "sites": [["Nb", "8d", 0.2532, 0.25, 0.125], ["Ni", "4a", 0, 0, 0], ["Ru", "4b", 0, 0, 0.5], ["Sn", "8d", 0.7626, 0.25, 0.125]], "relaxed_in": "r²SCAN", "starting_structure": "a calculated one from the Open Quantum Materials Database"}, "ground_state": {"method": "r²SCAN", "program": "our DFT code", "energy_above_hull_meV_per_atom": 0, "magnetic_order": "none"}, "notes_on_the_results": {"notes": ["VASP then ran HSE06 on two of the defect's structures and on the perfect cell, with the atoms held. Those are the states that were stable in r²SCAN or might become so, and the hybrid hasn't tested any other charge. The valence-band top is the perfect cell's highest level, moved by r²SCAN's step from its k-point to the true top, and the gap of 0.6 eV is HSE06's by our DFT code. These values leave out spin–orbit coupling, which hardly changes the ground state's gap.", "As the Fermi level rises through the gap, the defect's charge goes from +2 to +1, then 0. (+2/+1) is shallow: no deeper state of its electron was found, and a hydrogen-like model with a calculated band mass of 0.73 free-electron masses binds it by roughly 0.032 eV. (+1/0) is shallow: no deeper state of its electron was found, and a hydrogen-like model with a calculated band mass of 0.73 free-electron masses binds it by under 0.01 eV. No negative state was found to be stable in the gap.", "Counting from the valence-band top, the study from r²SCAN's energies, in the same gap, has (+2/+1) shallow, about 0.032 eV from the conduction-band bottom by a hydrogen-like model; (+1/0) shallow, under 0.01 eV from the conduction-band bottom by a hydrogen-like model.", "At a charge of +2, its 4 nearest Nb (at first 2.62 Å away) move about 0.05 Å inwards, and its 4 nearest Sn (at first 2.68 Å away) move about 0.1 Å inwards.", "In HSE06 some of the charge is in a band at a charge of +1, so that state is left out.", "These further numbers aren't settled. A state at a charge of +1 isn't counted, since some of the charge is in a band. If it is counted, then by HSE06's own states, at +2 and +1, (+2/+1) lies 0.13 eV below the conduction-band bottom. The energy of so spread an electron depends on the cell. At its one k-point, the perfect crystal's lowest empty level lies 0.15 eV above the conduction-band bottom, and the electron gains up to 0.12 eV by exchange with itself."], "on_the_method": {"known_error": "This sort of defect wasn't checked systematically, but donors' levels deeper than 0.1 eV were 0.3 eV from measured ones on average, and anion vacancies' 0.5 eV."}}, "run_times": {"this_property": ["Our DFT code, r²SCAN single point (12 atoms, 75 k-points): 10 s on 4 vCPUs (AMD EPYC).", "Our DFT code, HSE06 single point with band energies (12 atoms, 75 k-points, bands at 5 k-points): 2.4 min on 16 vCPUs (AMD EPYC).", "Our DFT code, r²SCAN single point with band energies (12 atoms, 75 k-points, bands at 4 k-points): 8 s on 4 vCPUs (AMD EPYC).", "Our DFT code, r²SCAN DFPT Γ-point phonons, permittivity and Born charges with their ground state (12 atoms, 200 k-points, further k-points of its own for the field's response): 2.6 min on 16 vCPUs (AMD EPYC).", "pydefect, finite-size charge corrections, 9 runs: 2 to 3 s each on 4 vCPUs (AMD EPYC), summing to 20 s.", "Its runs, timed or not, include those on the perfect crystal, and the semilocal search for the defect's structures."]}}